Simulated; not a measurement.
{"formula": "As2Se3", "space_group": "P-1", "property": "infrared spectrum", "method": {"name": "r²SCAN+rVV10, from the harmonic vibrations at Γ and the Born charges, with the response to a field in r²SCAN", "program": "dft", "known_error": "In our tests of r²SCAN on 200 measured infrared and Raman lines of 41 crystals, half of the frequencies were within 1.6% and nine in ten within 7%, soft ones worst, but no intensity was compared with a measurement."}, "notes": ["By symmetry, the optical modes are 30Ag, seen in Raman spectra alone; and 27Au, seen in infrared spectra alone.", "Only a few kinds of bond are examined in naming a mode's motion, so it may also stretch others.", "The lines are at their harmonic, transverse frequencies. Stability away from Γ wasn't calculated. Intensities are areas, averaged over directions and for a mole of the formula as it's written. A relative one has the largest as 100, and is null where symmetry forbids the line. Only the main shares of the kinetic energy are given.", "The remaining notes are on the crystal's structure and ground state.", "The gap in r²SCAN+rVV10 is typically 20 to 30% too narrow, by our tests."], "caution": "Some of these results are doubtful; see the notes after them.", "values": {"infrared_active_lines": 27, "strongest_line_cm-1": 221, "its_intensity_km_per_mol": 177, "total_intensity_km_per_mol": 450, "highest_polar_longitudinal_frequency_cm-1": 277, "lines": [{"frequency_cm-1": 14, "symmetry": "Ag", "relative_intensity": null, "raman_active": true, "kinetic_energy": "Se 64%, As 36%"}, {"frequency_cm-1": 27, "symmetry": "Ag", "relative_intensity": null, "raman_active": true, "kinetic_energy": "Se 66%, As 34%"}, {"frequency_cm-1": 29, "symmetry": "Ag", "relative_intensity": null, "raman_active": true, "kinetic_energy": "Se 59%, As 41%"}, {"frequency_cm-1": 44, "symmetry": "Ag", "relative_intensity": null, "raman_active": true, "kinetic_energy": "Se 60%, As 40%"}, {"frequency_cm-1": 45, "symmetry": "Au", "relative_intensity": 0, "raman_active": false, "kinetic_energy": "Se 62%, As 38%"}, {"frequency_cm-1": 48, "symmetry": "Ag", "relative_intensity": null, "raman_active": true, "kinetic_energy": "Se 82%, As 18%"}, {"frequency_cm-1": 49, "symmetry": "Au", "relative_intensity": 0, "raman_active": false, "kinetic_energy": "Se 76%, As 24%"}, {"frequency_cm-1": 52, "symmetry": "Au", "relative_intensity": 0, "raman_active": false, "kinetic_energy": "Se 67%, As 33%"}, {"frequency_cm-1": 52, "symmetry": "Ag", "relative_intensity": null, "raman_active": true, "kinetic_energy": "Se 65%, As 35%"}, {"frequency_cm-1": 54, "symmetry": "Au", "relative_intensity": 0, "raman_active": false, "kinetic_energy": "Se 73%, As 27%"}, {"frequency_cm-1": 56, "symmetry": "Ag", "relative_intensity": null, "raman_active": true, "kinetic_energy": "Se 59%, As 41%"}, {"frequency_cm-1": 59, "symmetry": "Au", "relative_intensity": 1, "raman_active": false, "kinetic_energy": "Se 86%"}, {"frequency_cm-1": 62, "symmetry": "Ag", "relative_intensity": null, "raman_active": true, "kinetic_energy": "Se 87%"}, {"frequency_cm-1": 72, "symmetry": "Au", "relative_intensity": 0, "raman_active": false, "kinetic_energy": "Se 71%, As 29%"}, {"frequency_cm-1": 77, "symmetry": "Ag", "relative_intensity": null, "raman_active": true, "kinetic_energy": "Se 86%"}, {"frequency_cm-1": 80, "symmetry": "Au", "relative_intensity": 2, "raman_active": false, "kinetic_energy": "Se 86%"}, {"frequency_cm-1": 83, "symmetry": "Ag", "relative_intensity": null, "raman_active": true, "kinetic_energy": "Se 71%, As 29%"}, {"frequency_cm-1": 87, "symmetry": "Ag", "relative_intensity": null, "raman_active": true, "kinetic_energy": "Se 79%, As 21%"}, {"frequency_cm-1": 89, "symmetry": "Au", "relative_intensity": 3, "raman_active": false, "kinetic_energy": "Se 71%, As 29%"}, {"frequency_cm-1": 92, "symmetry": "Au", "relative_intensity": 0, "raman_active": false, "kinetic_energy": "Se 68%, As 32%"}, {"frequency_cm-1": 97, "symmetry": "Au", "relative_intensity": 0, "raman_active": false, "kinetic_energy": "Se 62%, As 38%"}, {"frequency_cm-1": 98, "symmetry": "Ag", "relative_intensity": null, "raman_active": true, "kinetic_energy": "Se 63%, As 37%"}, {"frequency_cm-1": 99, "symmetry": "Ag", "relative_intensity": null, "raman_active": true, "kinetic_energy": "Se 60%, As 40%"}, {"frequency_cm-1": 107, "symmetry": "Au", "relative_intensity": 2, "raman_active": false, "kinetic_energy": "Se 77%, As 23%"}, {"frequency_cm-1": 108, "symmetry": "Ag", "relative_intensity": null, "raman_active": true, "kinetic_energy": "Se 73%, As 27%"}, {"frequency_cm-1": 117, "symmetry": "Ag", "relative_intensity": null, "raman_active": true, "kinetic_energy": "Se 66%, As 34%"}, {"frequency_cm-1": 119, "symmetry": "Au", "relative_intensity": 0, "raman_active": false, "kinetic_energy": "Se 56%, As 44%"}, {"frequency_cm-1": 127, "symmetry": "Au", "relative_intensity": 0, "raman_active": false, "kinetic_energy": "Se 56%, As 44%"}, {"frequency_cm-1": 129, "symmetry": "Ag", "relative_intensity": null, "raman_active": true, "kinetic_energy": "Se 56%, As 44%"}, {"frequency_cm-1": 137, "symmetry": "Au", "relative_intensity": 0, "raman_active": false, "kinetic_energy": "Se 57%, As 43%"}, {"frequency_cm-1": 138, "symmetry": "Ag", "relative_intensity": null, "raman_active": true, "kinetic_energy": "Se 54%, As 46%"}, {"frequency_cm-1": 139, "symmetry": "Au", "relative_intensity": 3, "raman_active": false, "kinetic_energy": "Se 58%, As 42%"}, {"frequency_cm-1": 140, "symmetry": "Ag", "relative_intensity": null, "raman_active": true, "kinetic_energy": "Se 57%, As 43%"}, {"frequency_cm-1": 220, "symmetry": "Au", "relative_intensity": 80, "raman_active": false, "kinetic_energy": "As 52%, Se 48%", "motion": "stretches As–Se"}, {"frequency_cm-1": 221, "symmetry": "Ag", "relative_intensity": null, "raman_active": true, "kinetic_energy": "Se 53%, As 47%", "motion": "stretches As–Se"}, {"frequency_cm-1": 221, "symmetry": "Au", "relative_intensity": 100, "raman_active": false, "kinetic_energy": "As 52%, Se 48%", "motion": "stretches As–Se"}, {"frequency_cm-1": 223, "symmetry": "Ag", "relative_intensity": null, "raman_active": true, "kinetic_energy": "As 51%, Se 49%", "motion": "stretches As–Se"}, {"frequency_cm-1": 224, "symmetry": "Ag", "relative_intensity": null, "raman_active": true, "kinetic_energy": "As 53%, Se 47%", "motion": "stretches As–Se"}, {"frequency_cm-1": 226, "symmetry": "Au", "relative_intensity": 1, "raman_active": false, "kinetic_energy": "Se 50%, As 50%", "motion": "stretches As–Se"}, {"frequency_cm-1": 231, "symmetry": "Ag", "relative_intensity": null, "raman_active": true, "kinetic_energy": "Se 52%, As 48%", "motion": "stretches As–Se"}, {"frequency_cm-1": 233, "symmetry": "Au", "relative_intensity": 0, "raman_active": false, "kinetic_energy": "Se 52%, As 48%", "motion": "stretches As–Se"}, {"frequency_cm-1": 234, "symmetry": "Ag", "relative_intensity": null, "raman_active": true, "kinetic_energy": "Se 53%, As 47%", "motion": "stretches As–Se"}, {"frequency_cm-1": 237, "symmetry": "Au", "relative_intensity": 17, "raman_active": false, "kinetic_energy": "Se 54%, As 46%", "motion": "stretches As–Se"}, {"frequency_cm-1": 244, "symmetry": "Au", "relative_intensity": 0, "raman_active": false, "kinetic_energy": "As 55%, Se 45%", "motion": "stretches As–Se"}, {"frequency_cm-1": 245, "symmetry": "Ag", "relative_intensity": null, "raman_active": true, "kinetic_energy": "As 52%, Se 48%", "motion": "stretches As–Se"}, {"frequency_cm-1": 246, "symmetry": "Au", "relative_intensity": 0, "raman_active": false, "kinetic_energy": "As 55%, Se 45%", "motion": "stretches As–Se"}, {"frequency_cm-1": 249, "symmetry": "Ag", "relative_intensity": null, "raman_active": true, "kinetic_energy": "As 56%, Se 44%", "motion": "stretches As–Se"}, {"frequency_cm-1": 251, "symmetry": "Au", "relative_intensity": 3, "raman_active": false, "kinetic_energy": "Se 53%, As 47%", "motion": "stretches As–Se"}, {"frequency_cm-1": 252, "symmetry": "Ag", "relative_intensity": null, "raman_active": true, "kinetic_energy": "Se 53%, As 47%", "motion": "stretches As–Se"}, {"frequency_cm-1": 258, "symmetry": "Au", "relative_intensity": 0, "raman_active": false, "kinetic_energy": "Se 54%, As 46%", "motion": "stretches As–Se"}, {"frequency_cm-1": 259, "symmetry": "Ag", "relative_intensity": null, "raman_active": true, "kinetic_energy": "Se 51%, As 49%", "motion": "stretches As–Se"}, {"frequency_cm-1": 259, "symmetry": "Au", "relative_intensity": 23, "raman_active": false, "kinetic_energy": "As 52%, Se 48%", "motion": "stretches As–Se"}, {"frequency_cm-1": 265, "symmetry": "Ag", "relative_intensity": null, "raman_active": true, "kinetic_energy": "As 50%, Se 50%", "motion": "stretches As–Se"}, {"frequency_cm-1": 272, "symmetry": "Au", "relative_intensity": 11, "raman_active": false, "kinetic_energy": "As 52%, Se 48%", "motion": "stretches As–Se"}, {"frequency_cm-1": 272, "symmetry": "Ag", "relative_intensity": null, "raman_active": true, "kinetic_energy": "As 54%, Se 46%", "motion": "stretches As–Se"}, {"frequency_cm-1": 276, "symmetry": "Ag", "relative_intensity": null, "raman_active": true, "kinetic_energy": "As 54%, Se 46%", "motion": "stretches As–Se"}, {"frequency_cm-1": 277, "symmetry": "Au", "relative_intensity": 1, "raman_active": false, "kinetic_energy": "As 54%, Se 46%", "motion": "stretches As–Se"}]}, "structure": {"cell": {"a": 6.063, "b": 9.103, "c": 10.547, "alpha": 102.12, "beta": 102.63, "gamma": 89.73}, "sites": [["As", "2i", 0.0573, 0.1292, 0.1643], ["As", "2i", 0.1786, 0.8173, 0.3373], ["As", "2i", 0.3925, 0.6878, 0.6667], ["As", "2i", 0.3942, 0.3701, 0.8275], ["Se", "2i", 0.0545, 0.2848, 0.8804], ["Se", "2i", 0.0854, 0.0779, 0.3829], ["Se", "2i", 0.2316, 0.3792, 0.2438], ["Se", "2i", 0.2604, 0.4275, 0.6104], ["Se", "2i", 0.3219, 0.7824, 0.8853], ["Se", "2i", 0.4955, 0.881, 0.2551]], "relaxed_in": "r²SCAN+rVV10", "starting_structure": "a guess, made by putting other elements into another crystal's structure, and relaxing or resizing it with learned potentials"}, "ground_state": {"method": "r²SCAN+rVV10", "program": "dft", "energy_above_hull_meV_per_atom": 21, "magnetic_order": "none"}, "notes_on_the_results": {"notes": ["The second strongest line, at 220 cm⁻¹, is 80% as strong as the strongest, so a small error could make them change places.", "The Born charges, as means over directions and each element's atoms, are 1.65 for As and −1.10 for Se. A line's dipole needn't follow from the mean Born charges, since their principal values run from 0.56 to 2.57 for As and from −2.05 to −0.41 for Se.", "The lowest vibration at Γ, at 14 cm⁻¹, is too near zero to tell whether the crystal would distort.", "The remaining notes are on the crystal's structure and ground state.", "The crystal lies 21 meV per atom above another structure of this formula, a measured one (COD 9011471) in space group P2_1/c."]}, "run_times": {"this_property": ["r²SCAN+rVV10 finite-difference Γ-point phonons with their ground state (20 atoms, 36 k-points): 13 min on 16 vCPUs (AMD EPYC).", "r²SCAN DFPT permittivity and Born charges with their ground state (20 atoms, 36 k-points, further k-points of its own for the field's response): 2.0 min on 16 vCPUs (AMD EPYC).", "Together these used 3.9 vCPU-hours."]}}